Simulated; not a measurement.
{"formula": "NaClO3", "space_group": "P2_13", "property": "dielectric response", "method": {"name": "r²SCAN perturbation theory, at 0 K", "program": "dft", "known_error": "In our tests against measurements, in r²SCAN, electronic permittivities of main-group and closed-shell compounds were typically 4% too high (65 crystals), and static ones under 20 were 4% off (85, mostly measured at room temperature)."}, "notes": ["The indices and the reflectance, at normal incidence, hold well below the gap and above the vibrations, and the polarisability is by Clausius and Mossotti's relation.", "Tensors have x along a and y in the plane of a and b, and a Born tensor is that of the atom at its site's listed position, with a row for each direction of the field.", "The listed frequencies are harmonic, at Γ and transverse, with each degenerate set given once. Stability away from Γ wasn't calculated.", "The static permittivity is for a cell that keeps its shape, so it leaves out any part from a piezoelectric strain.", "The remaining notes are on the crystal's structure and ground state.", "The gap in r²SCAN is typically 20 to 30% too narrow, by our tests."], "values": {"static_permittivity": 5.09, "electronic_permittivity": 2.32, "ionic_permittivity": 2.77, "refractive_index": 1.52, "principal_refractive_indices": [1.525, 1.525, 1.525], "birefringence": 0.0, "reflectance_below_the_gap": 0.043, "electronic_polarisability_Å3_per_formula_unit": 5.11, "static_permittivity_tensor": [[5.09, 0, 0], [0, 5.09, 0], [0, 0, 5.09]], "electronic_permittivity_tensor": [[2.32, 0, 0], [0, 2.32, 0], [0, 0, 2.32]], "born_charges_e": [{"site": "Na", "mean": 1.15, "tensor": [[1.15, -0.08, 0.11], [0.11, 1.15, -0.08], [-0.08, 0.11, 1.15]]}, {"site": "Cl", "mean": 2.26, "tensor": [[2.26, -0.53, -0.42], [-0.42, 2.26, -0.53], [-0.53, -0.42, 2.26]]}, {"site": "O", "mean": -1.14, "tensor": [[-0.88, -0.18, 0.27], [-0.45, -1.11, 0.77], [0.4, 0.32, -1.42]]}], "infrared_active_frequencies_cm-1": [80, 98, 126, 137, 152, 193, 206, 217, 476, 480, 619, 943, 970, 992], "permittivity_that_each_adds": [0.52, 0.0, 0.0, 0.13, 1.0, 0.34, 0.05, 0.3, 0.05, 0.0, 0.05, 0.06, 0.21, 0.04], "other_optical_frequencies_cm-1": [70, 88, 142, 143, 196, 209, 474, 615, 943, 958], "highest_polar_longitudinal_frequency_cm-1": 1036}, "measured": ["The measured refractive index is 1.515, for white light, by immersion in oils, on a powder (Swanson et al., NBS Circular 539, 1954).", "An index that is measured with visible or near-infrared light lies above its long-wavelength limit, and the more so the nearer the light is to the gap.", "Measured: electronic permittivity 2.26 (square of refractive index, labelled sodium D line).", "Measured: highest zone-centre phonon 984 cm⁻¹ (Raman).", "Measured: refractive index 1.585 (single crystal, at 257 nm).", "Measured: refractive index 1.513 (at 656.3 nm, 298 K).", "Measured: refractive index 1.515.", "Measured: static permittivity 5.28.", "Measured: static permittivity 5.28 (298 K, at 1 kHz).", "Measured: static permittivity 5.76 (301 K, unclamped, at 1 kHz)."], "structure": {"cell": {"a": 6.538}, "sites": [["Na", "4a", 0.0693, 0.0693, 0.0693], ["Cl", "4a", 0.4152, 0.4152, 0.4152], ["O", "12b", 0.0008, 0.1994, 0.4064]], "relaxed_in": "r²SCAN", "starting_structure": "a measured one from the Crystallography Open Database"}, "ground_state": {"method": "r²SCAN", "program": "dft", "energy_above_hull_meV_per_atom": 121, "magnetic_order": "none"}, "notes_on_the_results": {"notes": ["Of the 2.77 that the ions add to the mean permittivity, 1.00 comes from the vibration at 152 cm⁻¹ (kinetic energy 46% Na and 45% O), 0.52 from that at 80 cm⁻¹ (52% O, 28% Na and 20% Cl) and 0.34 from that at 193 cm⁻¹ (57% Na, 32% O and 11% Cl). The polar vibrations' mean frequency, weighted by what each adds and taken over inverse squares, is 135 cm⁻¹.", "The lowest optical vibration's kinetic energy is 50% O, 28% Cl and 22% Na, and the highest one's 62% O and 37% Cl."]}, "run_times": {"this_property": ["r²SCAN DFPT Γ-point phonons, permittivity and Born charges with their ground state (20 atoms, 32 k-points): 1.8 min on 16 vCPUs (AMD EPYC)."]}}